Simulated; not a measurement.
{"formula": "RuPd2Pt8", "space_group": "C2/m", "property": "Mössbauer parameters", "of": {"nucleus": "99Ru"}, "method": {"name": "r²SCAN", "program": "dft", "known_error": "In our tests its isomer shifts missed 11 measured ones by 0.06 mm/s on average, of a range of 1.9."}, "notes": ["The parameters are for atoms at rest. Velocities are for the γ ray of 89.4 keV. The coupling is eQVzz, for the excited level's tabulated quadrupole moment Q of +231 mb (Stone, IAEA, INDC(NDS)-0833, 2021).", "The hyperfine field rests on the calculated magnetic order, leaves out its orbital and dipolar parts, which can be as large, and isn't given as a value. In our tests on two oxides, with parallel spins, it was 0.9 and 2.9 times the measured one.", "The isomer shift is against Ru metal, from the density at the nucleus by a straight line that is fitted to the measured shifts of 11 sites. Four of those are complex ions, which we calculated in salts of our own choice. We haven't compared this nucleus's calculated couplings with measured ones.", "Spin–orbit coupling is left out, which can move the gradients at and beside Pt. In our tests it moved some heavy elements' by next to nothing, and Bi's in Bi₂Se₃ by over half.", "The gradients are those of the magnetic state, whose order, uneven filling of the orbitals or slight distortion can give a site a gradient or an asymmetry that the structure's symmetry forbids.", "The remaining notes are on the crystal's structure and ground state.", "The magnetic orders were compared without spin–orbit coupling, which is strong on Ru, and can change which is lowest.", "r²SCAN can give a metal moments that are too large, or that the real one lacks, and can choose the wrong order."], "values": {"sites": {"Ru": {"isomer_shift_mm_per_s": -0.39, "quadrupole_coupling_mm_per_s": -0.1, "Vzz_1e21_V_per_m2": -1.23, "asymmetry": 0.1, "Vzz_axis": "along b", "contact_hyperfine_field_T": null}}}, "structure": {"cell": {"a": 14.176, "b": 3.919, "c": 6.217, "beta": 105.24}, "sites": [["Ru", "2a", 0, 0, 0], ["Pd", "4i", 0.2746, 0, 0.3668], ["Pt", "4i", 0.0899, 0, 0.4451], ["Pt", "4i", 0.1807, 0, 0.9099], ["Pt", "4i", 0.3657, 0, 0.824], ["Pt", "4i", 0.4549, 0, 0.2713]], "relaxed_in": "r²SCAN", "starting_structure": "a calculated one from the Alexandria database"}, "ground_state": {"method": "r²SCAN", "program": "dft", "energy_above_hull_meV_per_atom": 11, "magnetic_order": "ferromagnetic"}, "notes_on_the_results": {"notes": ["At Ru the calculation gives a contact hyperfine field of −42.6 T, counted as positive along the crystal's net spin moment.", "By Löwdin's projections, Ru's d orbitals hold 7.07 electrons, and dxy + dx²−y² − (dxz + dyz)/2 − dz² is −0.05, with z along the axis of Vzz. These counts move charge from anions to cations, so they compare only between sites with like neighbours, and to about 0.03 electron. A positive imbalance makes Vzz more positive, but uneven p orbitals, which aren't counted, often outweigh it."]}, "run_times": {"this_property": ["r²SCAN single point with electric field gradients, 2 runs (11 atoms, spin-polarised): 95 s (600 k-points) and 3.2 min (1,250 k-points) on 16 vCPUs (Intel Xeon).", "r²SCAN single point (11 atoms, 640 k-points, spin-polarised): 3.0 min on 16 vCPUs (Intel Xeon).", "Together these used 2.1 vCPU-hours."]}}